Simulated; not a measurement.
{"formula": "TlAgCo2Br6", "space_group": "C2/c", "property": "Bader charges", "method": {"name": "r²SCAN+U+rVV10 (U = 2.3 eV on Co), with Bader's analysis of the density", "program": "our DFT code", "known_error": "In our tests on over 100 crystals, our DFT code's and VASP's mean charges of an element differed by 0.01 e in the median, and by about 0.3 e at most, in perchlorates, where our DFT code's match a calculation with all the electrons."}, "notes": ["A Bader charge is not an oxidation state: in a salt it's usually smaller, and in an alloy it also counts how the atoms share the space.", "Our own script averages the atoms' charges, and gives any maximum of the density on a bond between two like atoms of a non-metal or metalloid to those atoms.", "The values leave out spin–orbit coupling.", "The remaining notes are on the crystal's structure and ground state.", "In our tests on five chlorides and bromides, the gap in r²SCAN with a U was up to 1.5 eV too narrow.", "r²SCAN+U+rVV10 can choose the wrong magnetic order, or give one to a crystal that really has none."], "structure": {"cell": {"a": 13.784, "b": 11.989, "c": 7.375, "beta": 107.07}, "sites": [["Tl", "4e", 0, 0.1946, 0.25], ["Ag", "4e", 0, 0.6088, 0.25], ["Co", "8f", 0.2118, 0.0918, 0.7531], ["Br", "8f", 0.1075, 0.4148, 0.1392], ["Br", "8f", 0.1327, 0.0414, -0.0011], ["Br", "8f", 0.1554, 0.2765, 0.6562]], "relaxed_in": "r²SCAN+U+rVV10 (U = 2.3 eV on Co)", "starting_structure": "a calculated one from the Alexandria database"}, "values": {"mean_charges_e": {"Tl": 0.7, "Ag": 0.55, "Co": 1.09, "Br": -0.57}, "mean_basin_volumes_Å3": {"Tl": 30.8, "Ag": 21.1, "Co": 13.9, "Br": 35.2}}, "ground_state": {"method": "r²SCAN+U+rVV10", "program": "our DFT code", "energy_above_hull_meV_per_atom": 41, "magnetic_order": "antiferromagnetic"}, "run_times": {"this_property": ["Our DFT code, r²SCAN+U+rVV10 single point with Bader charges (20 atoms, 75 k-points, spin-polarised): 2.7 min on 16 vCPUs (Intel Xeon)."]}}